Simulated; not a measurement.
{"formula": "NbRuPd2", "space_group": "Pmma", "property": "electric field gradients and quadrupole couplings", "method": {"name": "r²SCAN", "program": "our DFT code", "known_error": "In our tests on 74 crystals, 83 quadrupole couplings of various elements lay typically 10% from the measured ones, and within 25% four times in five, though small ones can be far off."}, "notes": ["The gradients are for atoms at rest. Vzz is the tensor's principal value of largest size. A coupling is the size of eQVzz/h, for the isotope's tabulated quadrupole moment Q (Stone, IAEA, INDC(NDS)-0833, 2021). A site's number counts its element's sites in the structure's order."], "caution": "Some of these results are doubtful; see the notes after them.", "structure": {"cell": {"a": 3.907, "b": 3.774, "c": 8.217}, "sites": [["Nb", "2e", 0.25, 0, 0.1386], ["Ru", "2f", 0.25, 0.5, 0.8731], ["Pd", "2e", 0.25, 0, 0.6319], ["Pd", "2f", 0.25, 0.5, 0.3742]], "relaxed_in": "r²SCAN", "starting_structure": "a calculated one from the Alexandria database"}, "values": {"sites": {"Nb": {"Vzz_1e21_V_per_m2": -2.47, "asymmetry": 0.91, "Vzz_axis": "along c", "isotope": "93Nb", "quadrupole_coupling_size_MHz": 19.1, "highest_NQR_line_MHz": 2.96}, "Ru": {"Vzz_1e21_V_per_m2": -4.78, "asymmetry": 0.61, "isotope": "101Ru", "quadrupole_coupling_size_MHz": 53.2, "highest_NQR_line_MHz": 15.0}, "Pd1": {"Vzz_1e21_V_per_m2": -3.92, "asymmetry": 0.26, "isotope": "105Pd", "quadrupole_coupling_size_MHz": 62.6, "highest_NQR_line_MHz": 18.5}, "Pd2": {"Vzz_1e21_V_per_m2": -4.2, "asymmetry": 0.33, "isotope": "105Pd", "quadrupole_coupling_size_MHz": 67.1, "highest_NQR_line_MHz": 19.7}}}, "ground_state": {"method": "r²SCAN", "program": "our DFT code", "energy_above_hull_meV_per_atom": 76, "magnetic_order": "none"}, "notes_on_the_results": {"notes": ["By Löwdin's projections, Nb's d orbitals hold 4.07 electrons, and dxy + dx²−y² − (dxz + dyz)/2 − dz² is −0.02, with z along the axis of Vzz. These counts move charge from anions to cations, so they compare only between sites with like neighbours, and to about 0.03 electron. A positive imbalance makes Vzz more positive, but uneven p orbitals, which aren't counted, often outweigh it.", "The gradient at Pd1 and Pd2 is what is left of large parts that cancel. In our repeats of gradients over 0.3 × 10²¹ V/m² that passed our other checks, our DFT code's and VASP's sizes differed by over a quarter at 3 of 36 sites of Pd and 12 of 55 of Pt.", "At Ru, Pd1 and Pd2, a coarser mesh of k-points may change the gradient by up to a quarter, or by 0.04 × 10²¹ V/m² where it is small.", "Where the asymmetry is near 1, Vzz's sign and axis say little."]}, "run_times": {"this_property": ["Our DFT code, r²SCAN single point with electric field gradients, 2 runs (8 atoms): 22 s (1,560 k-points) and 36 s (3,150 k-points) on 16 vCPUs (Intel Xeon).", "Our DFT code, r²SCAN single point (8 atoms, 720 k-points): 62 s on 4 vCPUs (Intel Xeon).", "Together these used 20 vCPU-minutes."]}}